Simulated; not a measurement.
{"formula": "Ta5GaB2", "space_group": "I4/mcm", "property": "electric field gradients and quadrupole couplings", "method": {"name": "r²SCAN", "program": "dft", "known_error": "In our tests on 74 crystals, 83 quadrupole couplings of various elements lay typically 10% from the measured ones, and within 25% four times in five, though small ones can be far off."}, "notes": ["The gradients are for atoms at rest. Vzz is the tensor's principal value of largest size. A coupling is the size of eQVzz/h, for the isotope's tabulated quadrupole moment Q (Stone, IAEA, INDC(NDS)-0833, 2021). A site's number counts its element's sites in the structure's order.", "Spin–orbit coupling is left out, which can move the gradients at and beside Ta. In our tests it moved some heavy elements' by next to nothing, and Bi's in Bi₂Se₃ by over half."], "caution": "Some of these results are doubtful; see the notes after them.", "structure": {"cell": {"a": 6.257, "c": 11.656}, "sites": [["Ta", "4c", 0, 0, 0], ["Ta", "16l", 0.1675, 0.6675, 0.1356], ["Ga", "4a", 0, 0, 0.25], ["B", "8h", 0.3801, 0.8801, 0]], "relaxed_in": "r²SCAN", "starting_structure": "a calculated one from the Alexandria database"}, "values": {"sites": {"Ta1": {"Vzz_1e21_V_per_m2": 15.4, "asymmetry": 0.0, "isotope": "181Ta", "quadrupole_coupling_size_MHz": 1178, "highest_NQR_line_MHz": 252}, "Ta2": {"Vzz_1e21_V_per_m2": -10.8, "asymmetry": 0.16, "isotope": "181Ta", "quadrupole_coupling_size_MHz": 826, "highest_NQR_line_MHz": 176}, "Ga": {"Vzz_1e21_V_per_m2": 1.81, "asymmetry": 0.0, "Vzz_axis": "along c (towards a neighbouring Ta)", "isotope": "69Ga", "quadrupole_coupling_size_MHz": 7.49, "highest_NQR_line_MHz": 3.75}, "B": {"Vzz_1e21_V_per_m2": 0.72, "asymmetry": 0.13, "isotope": "11B", "quadrupole_coupling_size_MHz": 0.708, "highest_NQR_line_MHz": 0.355}}}, "ground_state": {"method": "r²SCAN", "program": "dft", "energy_above_hull_meV_per_atom": 19, "magnetic_order": "none"}, "notes_on_the_results": {"notes": ["By Löwdin's projections, Ga's p orbital along the axis of Vzz holds 0.90 electrons, and the two across it 0.94 each on average. These counts move charge from anions to cations, so they compare only between sites with like neighbours, and to about 0.03 electron. In our tests an imbalance of under 0.2 electron followed the gradient poorly.", "At Ta1, Ta2 and B, a coarser mesh of k-points may change the gradient by up to a quarter, or by 0.04 × 10²¹ V/m² where it is small."]}, "run_times": {"this_property": ["r²SCAN single point with electric field gradients (16 atoms, 800 k-points): 10 s on 16 vCPUs (AMD EPYC).", "r²SCAN single point with electric field gradients (16 atoms, 432 k-points): 23 s on 4 vCPUs (AMD EPYC).", "r²SCAN single point (16 atoms, 432 k-points): 47 s on 4 vCPUs (Intel Xeon).", "Together these used 7.3 vCPU-minutes."]}}